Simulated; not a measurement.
{"formula": "La3RuRh", "space_group": "P2_1/c", "property": "Bader charges", "method": {"name": "r²SCAN, with Bader's analysis of the density", "program": "our DFT code", "known_error": "In our tests on over 100 crystals, our DFT code's and VASP's mean charges of an element differed by 0.01 e in the median, and by about 0.3 e at most, in perchlorates, where our DFT code's match a calculation with all the electrons."}, "notes": ["A Bader charge is not an oxidation state: in a salt it's usually smaller, and in an alloy it also counts how the atoms share the space.", "Our own script averages the atoms' charges, and gives any maximum of the density on a bond between two like atoms of a non-metal or metalloid to those atoms.", "Electrons between the atoms, as in an electride, count as an atom's unless the density has a maximum there."], "structure": {"cell": {"a": 8.782, "b": 7.575, "c": 8.593, "beta": 106.11}, "sites": [["La", "4e", 0.0432, 0.0077, 0.2231], ["La", "4e", 0.2927, 0.6743, 0.1044], ["La", "4e", 0.3488, 0.2086, 0.025], ["Ru", "4e", 0.03, 0.1893, 0.4922], ["Rh", "4e", 0.4069, 0.5231, 0.816]], "relaxed_in": "r²SCAN", "starting_structure": "a calculated one from the Alexandria database"}, "values": {"mean_charges_e": {"La": 1.07, "Ru": -1.52, "Rh": -1.7}, "mean_basin_volumes_Å3": {"La": 26.3, "Ru": 27.8, "Rh": 30.7}}, "ground_state": {"method": "r²SCAN", "program": "our DFT code", "energy_above_hull_meV_per_atom": 54, "magnetic_order": "none"}, "run_times": {"this_property": ["Our DFT code, r²SCAN single point with Bader charges (20 atoms, 168 k-points): 47 s on 16 vCPUs (Intel Xeon)."]}}